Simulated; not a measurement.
{"material": "amorphous SiO₂/largely crystalline HfO₂ with an oxide layer of 75% Zr and 25% Ca", "family": "dipole layers between amorphous silica and largely crystalline hafnia", "design": {"dopant": "Zr", "codopant": "Ca", "share": 25}, "added_cations_1e14_per_cm2": {"Ca": 1.81, "Zr": 5.44}, "method": "Learned potentials made this structure. NEP89 quenched the two films, and PET-MAD relaxed them, and then, with every mass set to 25 u, melted the middle of the stack at 5000 K, held it at 3200 K for 4.5 ps, cooled it to 1400 K in 9 ps and then to 100 K, and relaxed it. r²SCAN at 500 eV (PAW, Γ point, dipole correction) then relaxed it for up to 12 steps, towards 0.12 eV/Å. Atoms tagged 0 stayed where the potentials put them, and those tagged 2 moved as one body. The undoped stacks' and crystalline oxides' values were calculated beforehand in the DFT code, with the same PAW files. A threshold shift is the vacuum step of a blank, which is the same stack with a layer of HfO₂, less this stack's.", "check_against_measurements": "This method missed its check: for six elements, differences between mean shifts were 0.32 V off, where 0.25 was allowed and predicting no change gives 0.44. That supports a large change's direction, and not its size. The other quantities are unchecked. No measured shift was compared for Ca. No measured shift was compared for Zr.", "limits": "There is no silicon channel, gate metal or fixed charge, and the layer was put at the interface by hand. The potentials have no explicit long-range electrostatics. PET-MAD's energies favour large dipoles more than r²SCAN's do, so it probably exaggerates differences between layers. The slab's free faces can set its gap. The melt's height is fixed by an assumed volume for each oxide, which the added thickness mostly repeats.", "note": "This is one small glass. Its step scatters from glass to glass by 0.6 to 1.2 V, depending on the layer, so only the mean of many is a prediction. A state's shares are as the DFT code divides it among the atoms, and another division would give other shares.", "zero_of_the_shifts": "The blank only adds HfO₂ to HfO₂, which should shift nothing, yet its vacuum step lies 0.26 ± 0.05 V from that of the stack with no layer, for an unknown cause. So the zero of these shifts is unsure by about that much, and those from the blank were mostly more negative than the measured ones.", "threshold_shift_of_all_cells_V": {"mean": -0.308, "standard_error": 0.065, "cells": 126, "mean_from_the_stack_with_no_layer": -0.053}, "r2SCAN": {"vacuum_step_hafnia_less_silica_eV": -2.327, "slab_gap_eV": 3.176, "highest_filled_state_shares": {"Si": 0.04, "O": 0.94, "Hf": 0.01, "Zr": 0.0, "Ca": 0.01}, "lowest_empty_state_shares": {"Si": 0.02, "O": 0.34, "Hf": 0.02, "Zr": 0.61, "Ca": 0.01}, "threshold_shift_V": 0.022, "largest_force_left_eV_per_angstrom": 0.073, "dopants": {"Ca": {"effective_coordination_number": 4.73, "oxygen_bond_angstrom": 2.305, "share_of_its_oxygens_on_Si": 0.67, "share_of_its_oxygens_on_Hf": 0.22}, "Zr": {"effective_coordination_number": 5.15, "oxygen_bond_angstrom": 2.068, "share_of_its_oxygens_on_Si": 0.58, "share_of_its_oxygens_on_Hf": 0.46}}, "Si_O_Si_bridges": 37, "oxygens_on_one_Si": 22, "O_O_bonds": 0}, "structure_from_the_learned_potentials": {"cell_angstrom": [10.5, 10.5, 29.0], "elements": "Si O Si Si Si O O Si O O Si O O O O O Si O Si O O O O Si O Si Si O O O O Si O O O Si Si Si O O O Si Si Si Si O Si O O O O O O Si O O Si O O O O O O O O O Si O O Si O O Hf Hf O O O O Hf O Hf O O O O O O O Hf O O O O Hf Hf O O O Hf Hf O O Hf Hf O O O Hf O O O O O O O Hf Hf O Hf O O O O O O O O Hf O Hf O Hf Hf O O Hf O Hf O Hf O Hf Hf O Zr O O Zr Zr Ca Zr Zr O O O O O O O O Ca O Zr O O O", "tags": "0001010000011000011101010110001101000011101101101010110000110100111010112122212111221112112122221221222122112211222122111122111212112112212211111111111111111111111111", "positions_angstrom": [[4.517, 4.554, 6.189], [3.075, 4.313, 6.882], [4.161, 9.939, 6.206], [6.143, 2.632, 13.253], [8.043, 7.101, 6.272], [4.4, 0.522, 10.16], [4.951, 3.144, 5.532], [3.866, 0.668, 8.687], [1.1, 3.578, 8.549], [8.564, 9.489, 8.638], [5.426, 1.963, 6.549], [7.586, 0.169, 10.707], [9.608, 2.008, 14.663], [9.339, 2.092, 8.277], [1.422, 2.11, 6.442], [8.844, 5.83, 5.675], [1.598, 0.598, 7.022], [4.979, 2.464, 14.362], [3.92, 8.705, 12.724], [8.849, 9.04, 13.86], [9.036, 8.365, 6.334], [7.181, 4.476, 16.319], [6.899, 2.22, 7.115], [0.538, 2.497, 15.308], [2.257, 0.732, 8.501], [5.723, 7.123, 10.888], [7.98, 9.224, 10.131], [7.51, 6.721, 7.769], [4.508, 1.939, 7.903], [8.569, 0.456, 6.38], [0.177, 9.874, 12.267], [9.764, 8.591, 12.528], [5.689, 4.797, 7.296], [3.71, 3.238, 16.434], [2.621, 10.382, 5.987], [6.006, 6.187, 8.068], [9.541, 4.578, 6.391], [8.461, 1.982, 6.896], [4.332, 7.632, 11.509], [5.655, 6.077, 9.646], [8.954, 8.384, 11.144], [9.264, 9.726, 7.17], [6.076, 5.719, 16.259], [1.847, 0.024, 15.755], [1.624, 3.633, 6.996], [2.766, 9.621, 11.981], [1.612, 0.069, 12.54], [5.227, 0.574, 5.734], [6.58, 8.367, 10.267], [0.638, 4.596, 6.131], [10.009, 4.691, 13.589], [5.017, 7.252, 7.347], [0.824, 9.322, 16.227], [6.674, 5.604, 13.542], [9.304, 4.631, 8.024], [4.519, 5.859, 5.198], [5.155, 7.275, 5.721], [0.322, 10.137, 7.215], [0.18, 3.761, 16.292], [3.432, 10.489, 16.256], [6.736, 7.377, 5.337], [1.412, 4.904, 11.982], [4.384, 8.617, 5.3], [4.37, 9.854, 7.846], [1.823, 5.771, 14.382], [9.856, 3.423, 10.509], [0.754, 5.776, 13.21], [8.979, 3.137, 5.874], [7.953, 6.271, 14.273], [10.008, 3.449, 8.909], [5.101, 5.526, 17.539], [0.108, 7.237, 12.87], [3.739, 3.032, 22.282], [2.024, 6.651, 19.601], [8.982, 1.622, 21.797], [3.741, 1.66, 23.756], [1.992, 4.15, 21.98], [7.194, 0.237, 19.811], [0.24, 3.036, 22.277], [7.229, 2.772, 20.136], [5.507, 1.447, 19.701], [3.818, 0.27, 19.946], [5.488, 1.622, 21.796], [3.737, 6.92, 23.727], [1.937, 2.773, 18.364], [0.222, 8.02, 19.974], [1.962, 10.456, 18.33], [1.994, 9.407, 21.968], [5.448, 6.76, 19.608], [9.072, 10.486, 18.151], [7.24, 4.481, 23.8], [0.217, 5.524, 19.868], [3.736, 4.478, 23.802], [0.243, 8.29, 22.248], [5.488, 5.628, 23.366], [8.988, 4.147, 21.985], [0.222, 0.228, 20.004], [3.745, 9.716, 23.786], [8.992, 0.366, 23.374], [0.257, 9.36, 18.389], [5.487, 4.148, 21.99], [0.242, 4.48, 23.795], [7.242, 8.287, 22.252], [5.814, 0.515, 11.475], [0.239, 6.92, 23.72], [5.485, 6.875, 21.774], [3.801, 2.795, 20.102], [8.99, 6.664, 19.518], [5.497, 9.405, 21.971], [1.992, 6.88, 21.77], [1.812, 0.153, 14.149], [7.123, 1.302, 13.267], [7.237, 1.662, 23.757], [0.244, 9.718, 23.786], [0.242, 1.661, 23.747], [9.016, 1.326, 19.713], [3.744, 8.288, 22.25], [7.237, 6.92, 23.729], [7.397, 3.897, 18.382], [3.722, 8.071, 20.117], [7.133, 5.517, 19.56], [9.011, 2.718, 18.229], [8.984, 6.877, 21.771], [7.246, 9.717, 23.791], [5.565, 2.82, 18.127], [3.814, 5.549, 19.782], [1.119, 1.376, 16.28], [1.991, 5.628, 23.359], [7.319, 8.024, 20.006], [7.237, 3.034, 22.283], [0.193, 2.765, 20.166], [7.244, 9.372, 18.294], [8.989, 5.628, 23.361], [2.196, 7.961, 18.06], [5.435, 8.231, 18.234], [5.495, 0.366, 23.375], [1.995, 1.624, 21.795], [0.278, 4.014, 18.486], [8.992, 9.405, 21.969], [1.995, 0.366, 23.372], [9.08, 5.202, 17.942], [1.967, 1.367, 19.765], [3.742, 9.424, 18.446], [1.951, 5.263, 18.031], [8.523, 7.896, 15.601], [7.0, 4.014, 13.402], [5.476, 2.468, 11.813], [0.441, 3.201, 12.179], [4.916, 1.65, 16.298], [3.349, 4.139, 14.379], [9.167, 4.897, 15.511], [8.121, 0.641, 14.873], [5.231, 9.706, 12.821], [5.436, 0.228, 17.926], [6.912, 7.069, 16.453], [10.037, 6.591, 15.805], [3.443, 8.088, 14.098], [6.415, 6.313, 12.146], [8.996, 8.002, 17.919], [1.461, 1.529, 11.856], [2.078, 7.412, 15.735], [6.914, 1.643, 15.959], [3.603, 4.007, 18.343], [1.475, 2.936, 14.098], [7.632, 9.617, 16.181], [5.452, 5.639, 14.71]]}, "structure_after_r2SCAN": {"cell_angstrom": [10.5, 10.5, 29.0], "elements": "Si O Si Si Si O O Si O O Si O O O O O Si O Si O O O O Si O Si Si O O O O Si O O O Si Si Si O O O Si Si Si Si O Si O O O O O O Si O O Si O O O O O O O O O Si O O Si O O Hf Hf O O O O Hf O Hf O O O O O O O Hf O O O O Hf Hf O O O Hf Hf O O Hf Hf O O O Hf O O O O O O O Hf Hf O Hf O O O O O O O O Hf O Hf O Hf Hf O O Hf O Hf O Hf O Hf Hf O Zr O O Zr Zr Ca Zr Zr O O O O O O O O Ca O Zr O O O", "tags": "0001010000011000011101010110001101000011101101101010110000110100111010112122212111221112112122221221222122112211222122111122111212112112212211111111111111111111111111", "positions_angstrom": [[4.517, 4.554, 6.189], [3.075, 4.313, 6.882], [4.161, 9.939, 6.206], [6.468, 3.086, 13.056], [8.043, 7.101, 6.272], [4.443, 0.671, 10.157], [4.951, 3.144, 5.532], [3.866, 0.668, 8.687], [1.1, 3.578, 8.549], [8.564, 9.489, 8.638], [5.426, 1.963, 6.549], [7.616, 0.448, 10.536], [10.029, 2.546, 14.401], [9.339, 2.092, 8.277], [1.422, 2.11, 6.442], [8.844, 5.83, 5.675], [1.598, 0.598, 7.022], [5.276, 2.959, 14.147], [4.132, 9.066, 12.7], [9.171, 9.576, 13.768], [9.036, 8.365, 6.334], [7.552, 5.138, 16.176], [6.899, 2.22, 7.115], [0.929, 3.076, 15.103], [2.257, 0.732, 8.501], [5.805, 7.334, 10.831], [7.993, 9.444, 10.12], [7.51, 6.721, 7.769], [4.508, 1.939, 7.903], [8.569, 0.456, 6.38], [0.389, 10.369, 12.091], [10.0, 9.074, 12.409], [5.689, 4.797, 7.296], [4.14, 3.954, 16.228], [2.621, 10.382, 5.987], [6.006, 6.187, 8.068], [9.541, 4.578, 6.391], [8.461, 1.982, 6.896], [4.487, 7.84, 11.611], [5.643, 6.226, 9.652], [9.023, 8.771, 11.176], [9.264, 9.726, 7.17], [6.404, 6.337, 16.071], [2.243, 0.604, 15.564], [1.624, 3.633, 6.996], [2.916, 9.861, 11.914], [1.867, 0.481, 12.369], [5.227, 0.574, 5.734], [6.625, 8.573, 10.204], [0.638, 4.596, 6.131], [10.317, 5.191, 13.427], [5.017, 7.252, 7.347], [1.216, 9.937, 16.101], [7.029, 6.028, 13.411], [9.304, 4.631, 8.024], [4.519, 5.859, 5.198], [5.155, 7.275, 5.721], [0.322, 10.137, 7.215], [0.543, 4.341, 16.084], [3.824, 11.152, 16.081], [6.736, 7.377, 5.337], [1.568, 5.349, 11.684], [4.384, 8.617, 5.3], [4.37, 9.854, 7.846], [2.155, 6.306, 14.071], [9.905, 3.513, 10.516], [1.034, 6.261, 12.948], [8.979, 3.137, 5.874], [8.28, 6.788, 14.099], [10.008, 3.449, 8.909], [5.464, 6.202, 17.375], [0.383, 7.734, 12.677], [4.147, 3.794, 22.09], [2.424, 7.367, 19.413], [9.39, 2.383, 21.605], [4.149, 2.421, 23.565], [2.4, 4.912, 21.788], [7.594, 0.987, 19.649], [0.648, 3.797, 22.086], [7.631, 3.522, 19.965], [5.904, 2.177, 19.519], [4.226, 1.002, 19.737], [5.895, 2.383, 21.604], [4.145, 7.681, 23.536], [2.337, 3.468, 18.155], [0.619, 8.752, 19.784], [2.361, 11.149, 18.169], [2.402, 10.168, 21.776], [5.832, 7.484, 19.436], [9.464, 11.191, 17.987], [7.647, 5.242, 23.609], [0.628, 6.248, 19.665], [4.144, 5.239, 23.611], [0.65, 9.051, 22.057], [5.895, 6.39, 23.174], [9.396, 4.908, 21.794], [0.624, 0.968, 19.82], [4.153, 10.477, 23.595], [9.4, 1.127, 23.182], [0.649, 10.077, 18.203], [5.895, 4.909, 21.799], [0.649, 5.242, 23.603], [7.65, 9.048, 22.061], [5.93, 0.94, 11.354], [0.646, 7.681, 23.528], [5.893, 7.636, 21.582], [4.203, 3.537, 19.913], [9.388, 7.381, 19.335], [5.904, 10.166, 21.78], [2.399, 7.641, 21.578], [2.124, 0.671, 13.963], [7.393, 1.72, 13.101], [7.644, 2.423, 23.566], [0.651, 10.479, 23.595], [0.649, 2.422, 23.556], [9.419, 2.054, 19.532], [4.151, 9.049, 22.058], [7.644, 7.682, 23.537], [7.794, 4.621, 18.228], [4.121, 8.809, 19.934], [7.522, 6.264, 19.379], [9.394, 3.422, 18.039], [9.391, 7.638, 21.579], [7.654, 10.478, 23.6], [5.972, 3.527, 17.946], [4.196, 6.273, 19.593], [1.525, 1.974, 16.084], [2.399, 6.39, 23.167], [7.736, 8.773, 19.835], [7.644, 3.795, 22.092], [0.597, 3.511, 19.972], [7.629, 10.11, 18.143], [9.397, 6.389, 23.169], [2.618, 8.647, 17.882], [5.851, 8.938, 18.067], [5.902, 1.127, 23.184], [2.403, 2.385, 21.603], [0.678, 4.72, 18.282], [9.4, 10.166, 21.777], [2.403, 1.127, 23.181], [9.467, 5.897, 17.782], [2.375, 2.083, 19.574], [4.143, 10.132, 18.233], [2.337, 5.977, 17.802], [8.825, 8.487, 15.487], [7.362, 4.432, 13.304], [5.783, 2.941, 11.619], [0.726, 3.587, 12.026], [5.306, 2.33, 16.117], [3.726, 4.738, 14.106], [9.531, 5.488, 15.315], [8.492, 1.234, 14.699], [5.415, 10.1, 12.685], [5.852, 0.935, 17.75], [7.155, 7.738, 16.202], [10.381, 7.192, 15.604], [3.742, 8.608, 14.164], [6.682, 6.592, 11.987], [9.367, 8.677, 17.722], [1.804, 1.947, 11.678], [2.271, 7.861, 15.634], [7.303, 2.309, 15.74], [3.997, 4.719, 18.142], [1.878, 3.493, 13.894], [8.013, 10.265, 16.04], [5.785, 6.129, 14.544]]}, "run_times": ["melt and quench of 2 cells with the learned potential PET-MAD, 64 runs (166 atoms): 1,982 to 6,646 s each on 4 vCPUs (AMD EPYC, Intel Xeon).", "r²SCAN relaxation, 126 runs (166 atoms): 110 to 870 s each on 16 vCPUs (AMD EPYC, Intel Xeon).", "HSE06 single point, 4 runs (166 atoms): 451 to 991 s each on 16 vCPUs (AMD EPYC, Intel Xeon)."]}